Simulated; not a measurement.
{"formula": "VPO4", "space_group": "Cc", "property": "orbital make-up of the electronic states", "method": {"name": "r²SCAN+U (U = 1 eV on V), with Löwdin's projections of the states", "program": "our DFT code", "known_error": "In our tests on eleven compounds of Cr to Ni, VASP's U, which acts on other orbitals than our DFT code's, gave the d states 1 to 9 points more of the valence edge, in one made the lowest empty state another band's, and moved the d states' centre up by up to 0.4 eV and the anion's p down by up to 0.6 in the five where those were compared, while another choice of orbitals often changes a share by 10 to 60% of itself."}, "notes": ["Our DFT code projects the states on free atoms' orbitals, made orthogonal by Löwdin's method, and our own script averages over energy, so counts and shares are approximate.", "A shell's centre is the mean energy of the middle 80% of its filled states, over all its element's atoms, and its marks are the means around their 10% and 90% points. Its count includes its share of the bonds, so a formally empty shell has one too.", "What a shell has below the lowest energy that is counted, as in the 2s bands of N, O and F, is left out, so its count can be short.", "Energies are from the valence-band top, and states are counted down to −12 eV. A shell may have gaps between its marks, so its centre is a mean and needn't be a level. Weight in a distant band can pull a mark far out, and the centre too.", "The U lowers the filled states of the shell that it acts on and raises the empty ones, so these figures depend on its size.", "The shares of the highest filled and the lowest empty state are means over any states that are degenerate with them. Those within 0.3 eV can differ, since a flatter band nearby can outweigh that state.", "The rest of the states lies in shells that aren't named, such as most elements' outer s, or in no orbital, as between the atoms. Most metals' empty p shells aren't projected on, so their neighbours' counts and shares take in part of that weight.", "The remaining notes are on the crystal's structure and ground state.", "In our tests on oxides, the gap in r²SCAN with a U missed measured ones by 0.5 eV on average, and was about as often too wide as too narrow.", "r²SCAN+U can choose the wrong magnetic order, or give one to a crystal that really has none."], "caution": "The crystal's structure or ground state is in some doubt; see the notes after the results.", "values": {"filled_shells": {"V 3d": {"electrons_per_atom": 3.0, "centre_eV": -2.41, "lower_mark_eV": -6.8, "upper_mark_eV": -0.3}, "P 3p": {"electrons_per_atom": 1.0, "centre_eV": -6.9, "lower_mark_eV": -8.0, "upper_mark_eV": -4.0}, "O 2p": {"electrons_per_atom": 5.0, "centre_eV": -4.63, "lower_mark_eV": -8.1, "upper_mark_eV": -2.1}}, "shares_within_0.3_eV_of_the_valence_band_top_percent": {"V 3d": 68, "O 2p": 29, "P 3p": 1, "the rest": 2}, "shares_within_0.3_eV_of_the_conduction_band_bottom_percent": {"V 3d": 83, "O 2p": 10, "P 3p": 1, "the rest": 6}, "shares_of_the_highest_filled_state_percent": {"V 3d": 63, "O 2p": 35, "the rest": 2}, "shares_of_the_lowest_empty_state_percent": {"V 3d": 85, "O 2p": 7, "P 3p": 2, "the rest": 6}, "other_spins_edge_below_the_valence_band_top_eV": 1.53, "other_spins_edge_above_the_conduction_band_bottom_eV": 1.22, "top_and_bottom_have_opposite_spins": false}, "structure": {"cell": {"a": 5.738, "b": 9.112, "c": 5.296, "beta": 120.46}, "sites": [["V", "4a", 0, 0.1176, 0], ["P", "4a", 0.0298, 0.3713, 0.5277], ["O", "4a", 0.1077, 0.2836, 0.3316], ["O", "4a", 0.2672, 0.0371, 0.8672], ["O", "4a", 0.2875, 0.4702, 0.6767], ["O", "4a", 0.502, 0.2178, 0.2503]], "relaxed_in": "r²SCAN+U (U = 1 eV on V)", "starting_structure": "a calculated one from the Alexandria database"}, "ground_state": {"method": "r²SCAN+U", "program": "our DFT code", "energy_above_hull_meV_per_atom": 94, "magnetic_order": "ferromagnetic", "kind_of_order_is_decided_in_this_method": false}, "notes_on_the_results": {"notes": ["The remaining notes are on the crystal's structure and ground state.", "The crystal lies 94 meV per atom above another structure of this formula, a measured one (COD 8103857) in space group Cmcm.", "The magnetic order is undecided, since the lowest states are too close to rank with confidence.", "The gap depends on the order: in r²SCAN+U and on the same k-points, another state, with opposed spins and no net moment, has a gap that is 0.37 eV wider.", "The electrons with a U may settle in several states, and this is the lowest that a search found in this cell."]}, "run_times": {"this_property": ["Our DFT code, r²SCAN+U single point with density of states (12 atoms, 6×6×6 k-mesh, 2,028-point k-mesh for the density of states, spin-polarised): 59 s on 16 vCPUs (AMD EPYC)."]}}